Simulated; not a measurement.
{"formula": "SiC", "space_group": "P3m1", "property": "surface energy and band edges", "of": {"face": "(1 1 -2 0)", "termination": "SiC, with SiC at 1.54 Å beneath it as cut"}, "method": {"name": "r²SCAN on a slab, with HSE06 for the band edges that are marked so", "program": "dft", "known_error": "In our tests on ten faces, ionisation energies were on average 0.4 eV off in HSE06 and 0.8 in r²SCAN, and up to 1.1 and 1.7 too low (MgO), and seven faces' affinities 0.3 and 0.4 eV off on average, and up to 0.9 and 1.2; the surface energy is untested."}, "notes": ["The band edges are the crystal's own, and leave out the face's states in the gap.", "The cut breaks 14.9 Si–C (1.88 to 1.89 Å) bonds per nm², for the two new faces together.", "The slab is bare and stoichiometric. A learned potential (PET-OMat) chose its cut and starting positions, from which r²SCAN relaxed it, with its middle held. A reconstruction may have been missed.", "The remaining notes are on the crystal's structure and ground state.", "The gap in r²SCAN is typically 20 to 30% too narrow, by our tests."], "caution": "Some of these results are doubtful; see the notes after them.", "structure": {"cell": {"a": 3.078, "c": 25.182}, "sites": [["Si", "1a", 0, 0, 0], ["Si", "1a", 0, 0, 0.2001], ["Si", "1a", 0, 0, 0.4001], ["Si", "1a", 0, 0, 0.6002], ["Si", "1b", "1/3", "2/3", 0.1001], ["Si", "1b", "1/3", "2/3", 0.5002], ["Si", "1b", "1/3", "2/3", 0.8001], ["Si", "1c", "2/3", "1/3", 0.3001], ["Si", "1c", "2/3", "1/3", 0.7], ["Si", "1c", "2/3", "1/3", 0.9001], ["C", "1a", 0, 0, 0.075], ["C", "1a", 0, 0, 0.275], ["C", "1a", 0, 0, 0.4751], ["C", "1a", 0, 0, 0.6752], ["C", "1b", "1/3", "2/3", 0.1753], ["C", "1b", "1/3", "2/3", 0.5754], ["C", "1b", "1/3", "2/3", 0.8753], ["C", "1c", "2/3", "1/3", 0.3753], ["C", "1c", "2/3", "1/3", 0.775], ["C", "1c", "2/3", "1/3", 0.9751]], "relaxed_in": "r²SCAN", "starting_structure": "a measured one from the Crystallography Open Database", "slab": {"atoms": 220, "thickness_A": 16.9, "surface_cell": {"a": 5.33, "b": 25.18, "gamma": 90.0}}}, "values": {"surface_energy_J_per_m2": 3.07, "ionisation_energy_eV": 6.1, "electron_affinity_eV": 3.73, "ionisation_energy_hse06_eV": 6.46, "electron_affinity_hse06_eV": 3.56, "gap_at_face_eV": 1.14, "filled_surface_states_above_valence_top_eV": 0.41, "empty_surface_states_below_conduction_bottom_eV": 0.83, "tensile_surface_stress_averaged_over_directions_N_per_m": -1.2, "outer_atoms_move_out_from_slab_middle_A": {"Si": -0.23, "C": -0.02}}, "measured": ["Measured on SiC (4H, P63mc): electron affinity 3.2 eV.", "Measured on SiC (6H, P63mc): electron affinity 3.45 eV.", "Measured on SiC (6H, P63mc): electron affinity 3.3 eV.", "Measured on SiC (cubic, F-43m): ionisation energy 7 eV (photoemission threshold).", "Measured on SiC (phase not stated): ionisation energy 6.5 eV (approximate value).", "Measured on SiC (hexagonal, P63mc): mean surface energy 3 J/m².", "Measured on SiC (phase not stated): mean surface energy 2.8 J/m² (ceramic)."], "ground_state": {"method": "r²SCAN", "program": "dft", "energy_above_hull_meV_per_atom": 0, "magnetic_order": "none"}, "notes_on_the_results": {"notes": ["The face's states suggest that broken Si–C bonds are left dangling, and a face that rebonds can have a far lower energy and other band edges."]}, "run_times": {"this_property": ["The learned potential PET-OMat, first guess at the structure, which DFT may not use (20 atoms): 12 s on 4 vCPUs (AMD EPYC).", "The learned potential PET-OMat, screening and relaxations of candidate slabs, 5 runs: from 54 s (at most 128 atoms, 1 face) to 3.9 min (at most 200 atoms, 7 faces) on 16 vCPUs (AMD EPYC), summing to 11 min.", "r²SCAN relaxation in a fixed cell, 5 runs (cell with vacuum): from 23 s (140 atoms, 4 k-points, 5 steps) to 2.5 min (220 atoms, 5 k-points, 4 steps) on 16 vCPUs, summing to 7.8 min.", "r²SCAN single point, 15 runs: from 12 s (80 atoms, 7 k-points, cell with vacuum) to 5.3 min (120 atoms, 54 k-points, cell with vacuum) on 16 vCPUs, summing to 18 min.", "r²SCAN single point, 6 runs: from 10 s (20 atoms, 49 k-points) to 68 s (20 atoms, 264 k-points) on 4 vCPUs (Intel Xeon), summing to 3.8 min.", "r²SCAN single point with band energies (220 atoms, 12 k-points, bands at 14 k-points, cell with vacuum): 10 min on 16 vCPUs (Intel Xeon).", "r²SCAN single point with band energies, 2 runs (20 atoms, bands at 1 k-point): 9 s (49 k-points) and 12 s (64 k-points) on 4 vCPUs (Intel Xeon).", "HSE06 single point, 3 runs: from 28 s (20 atoms, 64 k-points) to 4.9 min (80 atoms, 7 k-points, cell with vacuum) on 16 vCPUs, summing to 8.4 min.", "Together these used 15 vCPU-hours.", "These runs were for 5 cuts of its faces together."]}}